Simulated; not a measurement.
{"formula": "MgZn2Ti3O8", "space_group": "C2/m", "property": "a calculation that gave no result", "of": {"calculation": "magnetocrystalline anisotropy", "settings": {"functional": "r2SCAN", "self-consistent": false}}, "method": {"name": "magnetocrystalline anisotropy, for the crystal as relaxed in r²SCAN+U (U = 1.4 eV on Ti)", "program": "dft"}, "notes": ["The remaining notes are on the crystal's structure and ground state.", "r²SCAN+U can choose the wrong magnetic order, or give one to a crystal that really has none.", "A U can give moments to a compound with one d electron that really has none, as it does the metal SrVO₃, and VO₂, whose ions really pair.", "With a U, an order of the d orbitals can distort a crystal far more than it really does."], "caution": "The crystal's structure or ground state is in some doubt; see the notes after the results.", "structure": {"cell": {"a": 10.315, "b": 6.004, "c": 5.97, "beta": 124.6}, "sites": [["Mg", "2a", 0, 0, 0], ["Zn", "4i", 0.3775, 0, 0.1325], ["Ti", "2c", 0, 0, 0.5], ["Ti", "4f", 0.25, 0.25, 0.5], ["O", "4i", 0.2374, 0, 0.7284], ["O", "4i", 0.2444, 0, 0.2756], ["O", "8j", 0.0066, 0.2275, 0.2668]], "relaxed_in": "r²SCAN+U (U = 1.4 eV on Ti)", "starting_structure": "a calculated one from the Materials Project"}, "ground_state": {"method": "r²SCAN+U", "program": "dft", "energy_above_hull_meV_per_atom": 32, "magnetic_order": "antiferromagnetic"}, "notes_on_the_results": {"notes": ["The anisotropy is not settled, since r²SCAN loses the gap that the crystal has in its ground state; and since the spins' response to spin–orbit coupling could not be solved in second variation. The finest k-mesh has 126 points, with a smearing of 0.1 eV.", "The remaining notes are on the crystal's structure and ground state.", "The crystal's relaxation began in space group R-3m with 14 atoms in the primitive cell, and didn't keep that symmetry.", "Learned potentials relaxed some other structures of this formula and put them higher, and DFT didn't calculate them, so one may still be lower."]}, "run_times": {"this_calculation": ["r²SCAN single point with force-theorem magnetic anisotropy, stopped by an error (28 atoms, 60 k-points, spin-polarised): 77 s on 16 vCPUs (AMD EPYC).", "r²SCAN single point, 2 runs (28 atoms, spin-polarised): 53 s (60 k-points) and 86 s (126 k-points) on 16 vCPUs (AMD EPYC).", "pymatgen, Ewald sums of magnetic dipoles: 1 s on 4 vCPUs (AMD EPYC).", "Together these used 58 vCPU-minutes."]}}